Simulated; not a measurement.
{"formula": "K3USn2S6", "space_group": "C2/m", "property": "magnetic ground state among collinear orders", "method": {"name": "r²SCAN+rVV10", "program": "dft", "known_error": "On compounds of Ce, Yb and the actinides in our tests, it told rightly whether a magnet has a net moment or is an antiferromagnet in 29 of 41, and gave moments to 30 of 43 that have no magnetic order. Its competing phases and elements may have used any of our builds. Put on one zero, their energies agreed within 0.13 meV per atom in nine of ten, but about one magnetic run in fifty ended in another state."}, "notes": ["The moments are spins alone, and a site's is that within a sphere whose radius is about 0.4 of its atom's shortest bond.", "A label such as S1 counts that element's sites, in the structure's order.", "The values with spin–orbit coupling rest on a further run, with no atom moved and the spins started along c. All the others leave it out. A small change in an actinide's spin doesn't show that the coupling matters little.", "A partly filled 5f shell has several states in r²SCAN, and a calculation can end in one that is up to 0.1 eV per atom above the lowest, with another gap and another ranking of the magnetic orders.", "The moments on uranium are the spins alone, without the orbital moment, which opposes the spin and is usually as large or larger. The real moments on uranium, and their order, may be quite different, or they may vanish.", "r²SCAN puts the filled 5f levels of uranium too high and the empty ones too low, so the real gap may be much wider than r²SCAN's.", "With spin–orbit coupling a gap in r²SCAN+rVV10 is usually too narrow, so it needn't be nearer the real one than the gap without."], "caution": "Some of these results are doubtful; see the notes after them.", "values": {"magnetic_order": "antiferromagnetic", "kind_of_order_is_decided_in_this_method": true, "net_moment_μB_per_formula_unit": 0.0, "site_moments_μB": {"U": [1.25, -1.25], "S1": [0.05, -0.05], "S2": [0.05, -0.05]}, "with_spin_orbit": {"sizes_of_spin_moments_μB": {"U": 1.12}}, "without_it_on_the_same_k_points": {"sizes_of_spin_moments_μB": {"U": 1.25}}, "list_of_orders": [{"order": "the ground state's order (spins opposed in 2/3 of the U–U pairs at 7.21 Å and none at 7.46 Å)", "energy_meV_per_magnetic_atom": -2.5}, {"order": "spins opposed in 2/3 of the U–U pairs at 7.21 Å and all at 7.46 Å", "energy_meV_per_magnetic_atom": -2.5}, {"order": "spins opposed in none of the U–U pairs at 7.21 Å and all at 7.46 Å", "energy_meV_per_magnetic_atom": -0.1}, {"order": "parallel spins", "energy_meV_per_magnetic_atom": 0}]}, "structure": {"cell": {"a": 7.218, "b": 12.483, "c": 7.463, "beta": 108.75}, "sites": [["K", "2a", 0, 0, 0], ["K", "4g", 0, 0.3246, 0], ["U", "2d", 0, 0.5, 0.5], ["Sn", "4h", 0, 0.1652, 0.5], ["S", "4i", 0.2615, 0, 0.7055], ["S", "8j", 0.2218, 0.346, 0.7035]], "relaxed_in": "r²SCAN+rVV10", "starting_structure": "a calculated one from the Alexandria database"}, "ground_state": {"method": "r²SCAN+rVV10", "program": "dft", "energy_above_hull_meV_per_atom": 4}, "notes_on_the_results": {"notes": ["By their coarse meshes of k-points, the list's energies can be several meV off.", "Spins are opposed in 2/3 of the U–U pairs at 7.21 Å and in none at 7.46 Å. The spins form alternating (110) layers, 6.0 Å apart. With its spins parallel, the net moment is 1.00 μB per formula unit, which counts the spin outside the spheres too.", "This is the lowest state found from seven collinear starts. The list's distances and energies, per U, are from rougher runs with fewer k-points, on the structure relaxed from parallel spins. With the full k-points, and relaxed only where that promised a gain, this state lies 2.3 meV per U below parallel spins. Relaxing this order promised next to no gain, so its structure is the one to which the parallel start relaxed. The list leaves out the state without moments, which lies at +662."]}}